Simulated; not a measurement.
{"property": "how strain changes a point defect's energies", "host": "fluorite-type CoSi2", "formula": "CoSi2", "defect": "Ni on a site of Co", "symbol": "Ni_Co", "method": "Plane-wave PAW DFT, in a supercell of 96 sites with 6×6×6 k-points, Methfessel–Paxton smearing of 0.2 eV and the defect's own symmetry, at 0 K and without vibrations, dispersion or spin–orbit coupling. It started on that site and was rattled and relaxed, and no other site was searched. PBEsol relaxed the atoms to 0.005 eV/Å without strain, and to 0.01 at each strain of the series. r²SCAN and RPBE each moved the atoms again, without strain. Each method has its own lattice and elastic constants, and its cutoff's middle is 390 eV in PBEsol, 570 eV in r²SCAN and 390 eV in RPBE. Each relaxed cell was searched for lower electronic states of that symmetry. A strained one starts from the unstrained structure and magnetic order, so another form may come lower under strain. Dipoles come from the stress less the perfect supercell's, averaged over the defect's own symmetry.", "known_error": "On about 4×4×4 k-points the main method (PBEsol, or RPBE in Fe, Co and Ni) missed 63 measured volumes of solutes and vacancies in elemental metals by just over 25% of their mean size on average, with every clear sign right, which narrowly fails a mark that was set beforehand. It was worst in iron and for both vacancies that were checked, whose contractions came out about twice the measured ones. No compound was checked. The series' departures from straight lines depend on the k-mesh, and are unsure.", "definitions": "Strain and stress are positive in tension. The conventional cell's a lies along x and its b in the plane of x and y, and tensors are listed as xx, yy, zz, yz, xz and xy. The elastic dipole is minus the formation energy's slope in the strain, with the atoms' chemical potentials fixed. The relaxation volume is that energy's slope in the pressure, where 1 Å³ is 6.24 meV/GPa. It's the crystal's change of volume at a fixed number of sites. An atom's listed neighbours are only its nearest, and may leave out bonds that are over about a tenth longer. Under biaxial strain the crystal is a film on the named plane with a free face, and under uniaxial stress a bar along the named direction with free sides, both by linear elasticity.", "notes": [], "host_crystal": {"space_group": "Fm-3m", "a_b_c_Å": {"PBEsol": [5.312, 5.312, 5.312], "r²SCAN": [5.315, 5.315, 5.315], "RPBE": [5.391, 5.391, 5.391]}, "volume_per_atom_Å3": {"PBEsol": 12.49, "r²SCAN": 12.51, "RPBE": 13.05}, "bulk_modulus_GPa": {"PBEsol": 194, "r²SCAN": 197, "RPBE": 171}, "elastic_constants_in_PBEsol_GPa": {"C11": 263, "C12": 160, "C44": 96}}, "structure_in_PBEsol": {"point_group_within_0.04_Å": "m-3m", "in_words": "One Ni has 8 Si at 2.33 Å, and lies on a site of Co, which in the perfect crystal has 8 neighbours at a mean 2.30 Å.", "nearest_atoms_Å": ["Ni 0.00 0.00 0.00", "Si 1.34 1.34 1.34", "Si -1.34 -1.34 -1.34", "Si 1.34 1.34 -1.34", "Si 1.34 -1.34 1.34", "Si -1.34 1.34 -1.34", "Si 1.34 -1.34 -1.34", "Si -1.34 -1.34 1.34", "Si -1.34 1.34 1.34"]}, "Bader_charges_and_volumes_in_PBEsol": "Ni -1.14 e and 13.7 Å³; the perfect host's Co -1.17 e and 13.5 Å³; the perfect host's Si +0.58 e and 12.0 Å³", "elastic_dipole_eV": {"PBEsol": [0.9, 0.9, 0.9, 0.0, 0.0, 0.0], "r²SCAN": [0.9, 0.9, 0.9, 0.0, 0.0, 0.0], "RPBE": [0.9, 0.9, 0.9, 0.0, 0.0, 0.0]}, "relaxation_volume_Å3": {"PBEsol": 0.8, "r²SCAN": 0.7, "RPBE": 0.9}, "slopes_of_the_formation_energy": {"meV_per_%_of_biaxial_strain": {"(0 0 1)": {"PBEsol": -7, "r²SCAN": -7, "RPBE": -7}}, "meV_per_%_of_strain_under_uniaxial_stress": {"[1 0 0]": {"PBEsol": -2, "r²SCAN": -2, "RPBE": -2}}}, "agreement_of_the_methods": "Each of the defect's volumes and slopes has 3 methods. Of the 1 that aren't close to zero, they agree on every sign, and their range is a median 18% of the largest size.", "series_in_PBEsol": {"hydrostatic_pressure": {"volume_change_%": [-1.5, 0.0, 1.5], "pressure_GPa": [3.02, 0.0, -2.81], "defect": {"change_in_formation_energy_meV": [14, 0, -14], "mean_distance_from_Ni_to_its_8_nearest_Si_Å": [2.313, 2.325, 2.336]}}, "biaxial_strain_on_(0 0 1)": {"strain_%": [-2.0, -1.0, 0.0, 1.0, 2.0], "stress_GPa": [-4.57, -2.27, 0.0, 2.28, 4.63], "volume_change_per_unit_strain": 0.78, "defect": {"change_in_formation_energy_meV": [23, 10, 0, -6, -11], "mean_distance_from_Ni_to_its_8_nearest_Si_Å": [2.313, 2.319, 2.325, 2.331, 2.339]}}, "uniaxial_stress_along_[1 0 0]": {"strain_%": [-1.0, 0.0, 1.0], "stress_GPa": [-1.47, 0.0, 1.36], "volume_change_per_unit_strain": 0.24, "defect": {"change_in_formation_energy_meV": [3, 0, -1], "mean_distance_from_Ni_to_its_8_nearest_Si_Å": [2.323, 2.325, 2.327]}}}, "run_times": ["PBEsol relaxation, in the DFT code (96 atoms): 26 s on 16 vCPUs (AMD EPYC).", "PBEsol relaxation and search for lower states of the perfect supercell, in the DFT code (96 atoms): 55 s on 16 vCPUs (AMD EPYC).", "PBEsol relaxation and search for lower states, in the DFT code (96 atoms): 324 s on 16 vCPUs (AMD EPYC).", "PBEsol relaxations and searches for lower states under strain of the perfect supercell, in the DFT code, 3 runs (96 atoms): 101 to 382 s each on 16 vCPUs (AMD EPYC).", "PBEsol relaxations and searches for lower states under strain, in the DFT code, 3 runs (96 atoms): 260 to 715 s each on 16 vCPUs (AMD EPYC, Intel Xeon).", "r²SCAN relaxation and search for lower states of the perfect supercell, in the DFT code (96 atoms): 144 s on 16 vCPUs (AMD EPYC).", "r²SCAN relaxation and search for lower states, in the DFT code (96 atoms): 465 s on 16 vCPUs (Intel Xeon).", "RPBE relaxation and search for lower states of the perfect supercell, in the DFT code (96 atoms): 84 s on 16 vCPUs (AMD EPYC).", "RPBE relaxation and search for lower states, in the DFT code (96 atoms): 661 s on 16 vCPUs (Intel Xeon)."]}